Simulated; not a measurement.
{"formula": "LuMo6Se8", "space_group": "R-3", "property": "electric field gradients and quadrupole couplings", "method": {"name": "r²SCAN", "program": "dft", "known_error": "In our tests on 74 crystals, 83 quadrupole couplings of various elements lay typically 10% from the measured ones, and within 25% four times in five, though small ones can be far off."}, "notes": ["The gradients are for atoms at rest. Vzz is the tensor's principal value of largest size. A coupling is the size of eQVzz/h, for the isotope's tabulated quadrupole moment Q (Stone, IAEA, INDC(NDS)-0833, 2021). A site's number counts its element's sites in the structure's order.", "Spin–orbit coupling is left out, which can move the gradients at and beside Lu. In our tests it moved some heavy elements' by next to nothing, and Bi's in Bi₂Se₃ by over half."], "caution": "Some of these results are doubtful; see the notes after them.", "values": {"sites": {"Lu": {"Vzz_1e21_V_per_m2": -21.2, "asymmetry": 0.0, "Vzz_axis": "along c (towards a neighbouring Se)", "isotope": "175Lu", "quadrupole_coupling_size_MHz": 1786, "highest_NQR_line_MHz": 383}, "Mo": {"Vzz_1e21_V_per_m2": 3.34, "asymmetry": 0.84, "isotope": "95Mo", "quadrupole_coupling_size_MHz": 1.77, "highest_NQR_line_MHz": 0.481}, "Se1": {"Vzz_1e21_V_per_m2": 4.72, "asymmetry": 0.0}, "Se2": {"Vzz_1e21_V_per_m2": -9.63, "asymmetry": 0.2}}}, "structure": {"cell": {"a": 9.5, "c": 11.722}, "sites": [["Lu", "3a", 0, 0, 0], ["Mo", "18f", 0.0182, 0.1699, 0.4055], ["Se", "6c", 0, 0, 0.2345], ["Se", "18f", 0.0066, 0.6256, 0.7481]], "relaxed_in": "r²SCAN", "starting_structure": "a calculated one from the Materials Project"}, "ground_state": {"method": "r²SCAN", "program": "dft", "energy_above_hull_meV_per_atom": 33, "magnetic_order": "none"}, "notes_on_the_results": {"notes": ["At Mo, Se1 and Se2, a coarser mesh of k-points may change the gradient by up to a quarter, or by 0.04 × 10²¹ V/m² where it is small.", "Where the asymmetry is near 1, Vzz's sign and axis say little.", "The remaining notes are on the crystal's structure and ground state.", "The ground state's Fermi level lies about 0.2 eV below a gap of about 1.0 eV, with 1 hole between them for every 15 atoms."]}, "run_times": {"this_property": ["r²SCAN single point with electric field gradients, 2 runs (15 atoms): 18 s (320 k-points) and 21 s (686 k-points) on 16 vCPUs (AMD EPYC)."]}}